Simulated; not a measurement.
{"formula": "Ta3Fe8Al", "space_group": "P3m1", "property": "Bader charges", "method": {"name": "r²SCAN, with Bader's analysis of the density", "program": "our DFT code", "known_error": "In our tests on over 100 crystals, our DFT code's and VASP's mean charges of an element differed by 0.01 e in the median, and by about 0.3 e at most, in perchlorates, where our DFT code's match a calculation with all the electrons."}, "notes": ["Sites are numbered by element in the order of the structure's list, and are given only where an element's atoms differ by 0.05 e or more.", "A Bader charge is not an oxidation state: in a salt it's usually smaller, and in an alloy it also counts how the atoms share the space.", "Our own script averages the atoms' charges, and gives any maximum of the density on a bond between two like atoms of a non-metal or metalloid to those atoms.", "Electrons between the atoms, as in an electride, count as an atom's unless the density has a maximum there.", "The values leave out spin–orbit coupling.", "The remaining notes are on the crystal's structure and ground state.", "r²SCAN puts the magnetic metals Cr, Fe and Co too low in energy beside many of their compounds, so one that has been made can seem unstable, most of all where that element is among its competing phases.", "r²SCAN can give a metal moments that are too large, or that the real one lacks, and can choose the wrong order."], "structure": {"cell": {"a": 4.827, "c": 7.845}, "sites": [["Ta", "1a", 0, 0, 0], ["Ta", "1a", 0, 0, 0.3819], ["Ta", "1b", "1/3", "2/3", 0.5089], ["Fe", "1c", "2/3", "1/3", 0.441], ["Fe", "1c", "2/3", "1/3", 0.9419], ["Fe", "3d", 0.4968, 0.5032, 0.1919], ["Fe", "3d", 0.8351, 0.1649, 0.6928], ["Al", "1b", "1/3", "2/3", 0.8835]], "relaxed_in": "r²SCAN", "starting_structure": "a calculated one from the Materials Project"}, "values": {"mean_charges_e": {"Ta": 0.87, "Fe": -0.46, "Al": 1.04}, "charges_of_unlike_sites_e": {"Ta1": 0.84, "Ta2": 0.9, "Ta3": 0.87, "Fe1": -0.38, "Fe2": -0.48, "Fe3": -0.47, "Fe4": -0.46}, "mean_basin_volumes_Å3": {"Ta": 15.2, "Fe": 12.8, "Al": 10.1}}, "ground_state": {"method": "r²SCAN", "program": "our DFT code", "energy_above_hull_meV_per_atom": 34, "magnetic_order": "ferrimagnetic"}, "run_times": {"this_property": ["Our DFT code, r²SCAN single point with Bader charges (12 atoms, 800 k-points, spin-polarised): 65 s on 16 vCPUs (AMD EPYC)."]}}